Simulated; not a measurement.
{"formula": "MnFe2F8", "space_group": "I-42m", "property": "Bader charges", "method": {"name": "r²SCAN+U (U = 1.7 eV on Mn and 2.5 eV on Fe), with Bader's analysis of the density", "program": "our DFT code", "known_error": "In our tests on over 100 crystals, our DFT code's and VASP's mean charges of an element differed by 0.01 e in the median, and by about 0.3 e at most, in perchlorates, where our DFT code's match a calculation with all the electrons."}, "notes": ["A Bader charge is not an oxidation state: in a salt it's usually smaller, and in an alloy it also counts how the atoms share the space.", "Our own script averages the atoms' charges, and gives any maximum of the density on a bond between two like atoms of a non-metal or metalloid to those atoms.", "The remaining notes are on the crystal's structure and ground state.", "In our tests on five chlorides and bromides, the gap in r²SCAN with a U was up to 1.5 eV too narrow. We have tested no fluoride, whose gap may be several eV too narrow.", "r²SCAN+U can choose the wrong magnetic order, or give one to a crystal that really has none."], "structure": {"cell": {"a": 4.698, "c": 11.343}, "sites": [["Mn", "2a", 0, 0, 0], ["Fe", "4e", 0, 0, 0.3206], ["F", "8i", 0.2042, 0.2042, 0.1896], ["F", "8i", 0.2171, 0.2171, 0.427]], "relaxed_in": "r²SCAN+U (U = 1.7 eV on Mn and 2.5 eV on Fe)", "starting_structure": "a calculated one from the Open Quantum Materials Database"}, "values": {"mean_charges_e": {"Mn": 1.72, "Fe": 2.15, "F": -0.75}, "mean_basin_volumes_Å3": {"Mn": 9.9, "Fe": 7.3, "F": 12.6}}, "ground_state": {"method": "r²SCAN+U", "program": "our DFT code", "energy_above_hull_meV_per_atom": 31, "magnetic_order": "antiferromagnetic"}, "notes_on_the_results": {"notes": ["The remaining notes are on the crystal's structure and ground state.", "The crystal's relaxation began in space group I-4 with 11 atoms in the primitive cell, and ended within 0.03 Å of the higher symmetry of space group I-42m."]}, "run_times": {"this_property": ["Our DFT code, r²SCAN+U single point with Bader charges (22 atoms, 144 k-points, spin-polarised): 25 s on 16 vCPUs (AMD EPYC)."]}}